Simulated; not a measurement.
{"material": "amorphous La₄₂Ta₃₁Ge₂₇ oxide", "family": "optical oxide films and glasses", "design": {"base": "La", "second": "Ge", "second_percent": 27, "third": "Ta", "third_percent": 31, "fourth": null, "fourth_percent": 0}, "nominal_atomic_percent": {"Ge": 9.17, "La": 14.26, "O": 66.04, "Ta": 10.53}, "method": "One cell of this glass, which learned potentials quenched from the melt and DFT then relaxed. One cell's values scatter about the glass's. Springs kept the hot anions from pairing. So fast a quench leaves more disorder than a real glass has, and the composition may really crystallise or unmix. VASP then calculated the cells in r²SCAN+rVV10 at one k-point, without spin. A cell counts as relaxed if no force is over 0.15 eV/Å. A learned potential proposes how the ions follow a strain or a field, and directions in which it slides are pinned. That can leave one cell's modulus a fifth too high. The moduli are Voigt's averages, an upper bound. Neighbours are counted within 1.32 times the cation's usual distance to its three nearest anions, and their means are over the cations. The mean bond length averages each kind of bond's median. The formation energy is from the elements' crystals and molecules, whose runs had their own cutoff and k-meshes, with no correction. The electrons' responses are plain r²SCAN's. The spectrum is of independent electrons on a finer mesh, with the empty bands raised by HSE06's shift. Tauc's line is fitted where α is 30,000 to 200,000 per cm, and no gap is given where it ends well below the cells' lowest transitions. The index is at 633 nm, from ε∞ in a finite field, with that spectrum's dispersion.", "check_against_measurements": {"summary": "Against measurements on dense films and bulk glasses of oxides and oxynitrides, this method's mean error, and its root-mean-square error in a change, were: density 1% low and 5% (45 cases); Young's modulus 18% low and 21% (29 cases); index 1% high and 3% (34 cases); dielectric constant κ 3% low and 37% (76 cases); Tauc gap 13% low and 23% (31 cases, and 1 with no value). Over amorphous materials of all sorts, they were 1% high and 2% for 50 bond lengths, and 1% high and 13% for 53 coordination numbers. No formation energy or thermal conductivity was compared.", "properties": {"density": {"bar": "met", "least_change_taken_as_resolved": "12%"}, "Young's modulus": {"bar": "missed, with an error in a change of 21% (23% among films), against a bar of 11% and 64% for predicting no change", "least_change_taken_as_resolved": "26%"}, "refractive index": {"bar": "missed, with an error in a change of 4.1% among films, against a bar of 3.5% and 19% for predicting no change", "least_change_taken_as_resolved": "7%"}, "dielectric constant κ": {"bar": "missed, with an error in a change of 37% (45% among films), against a bar of 15% and 90% for predicting no change", "least_change_taken_as_resolved": "57%"}, "Tauc gap": {"bar": "missed, with an error in a change of 23%, against a bar of 9% and 39% for predicting no change", "least_change_taken_as_resolved": "26%"}, "mean bond length": {"bar": "missed, with an error in a change of 2.7% among films, against a bar of 2% and 22% for predicting no change", "least_change_taken_as_resolved": "4%"}, "mean coordination number": {"bar": "missed, with an error in a change of 13% (15% among films), against a bar of 10% and 69% for predicting no change", "least_change_taken_as_resolved": "17%"}}}, "known_limit": "In the comparison with measurements, five of nine films with much La or Zr had a calculated κ of 1.6 to 1.8 times the measured one, though two of LaLuO₃ had a third too little. So a rise in κ that comes from adding either may not be real.", "atoms_in_the_cell": {"Ge": 9, "La": 14, "O": 64, "Ta": 10}, "density_g_per_cm3": 6.331, "youngs_modulus_gpa": 76.037, "mean_coordination": 6.03, "mean_bond_length_angstrom": 2.22, "formation_energy_ev_per_atom": -3.024, "static_dielectric_constant": 17.341, "refractive_index": 1.971, "tauc_gap_ev": 5.16, "bulk_modulus_gpa": 76.239, "shear_modulus_gpa": 28.505, "electronic_dielectric_constant": 3.767, "hse06_gap_between_levels_at_gamma_ev": 4.802, "failures": [], "structure_from_the_learned_potential": {"cubic_cell_side_angstrom": 11.294, "positions_angstrom": {"Ge": [[9.581, 0.676, 2.251], [0.718, 8.026, 3.965], [1.568, 7.923, 0.92], [3.807, 4.498, 2.832], [11.016, 1.484, 9.692], [4.545, 10.91, 4.392], [0.846, 5.215, 5.272], [9.837, 7.117, 5.753], [7.559, 7.11, 1.888]], "La": [[3.657, 7.262, 5.531], [9.106, 10.441, 8.002], [6.71, 7.372, 8.058], [1.897, 1.645, 1.876], [6.525, 1.689, 3.104], [5.959, 5.091, 11.254], [1.799, 4.658, 10.686], [5.328, 9.688, 0.802], [5.139, 10.866, 7.655], [3.168, 2.393, 5.444], [10.571, 4.741, 2.07], [7.3, 9.64, 4.76], [6.552, 5.408, 4.348], [1.53, 10.515, 7.014]], "O": [[1.295, 8.718, 2.462], [9.633, 4.433, 7.485], [8.829, 8.028, 6.781], [8.893, 5.742, 5.16], [2.401, 4.819, 5.831], [7.859, 5.715, 9.386], [4.841, 9.199, 4.806], [3.499, 11.24, 5.927], [10.189, 10.518, 1.439], [6.013, 0.393, 5.182], [6.266, 7.429, 0.771], [9.748, 2.412, 1.688], [5.133, 3.541, 3.621], [2.569, 1.23, 8.33], [3.898, 4.667, 1.089], [9.445, 0.987, 10.408], [2.468, 3.478, 3.354], [0.954, 6.301, 0.932], [3.687, 0.944, 3.535], [1.697, 8.706, 5.201], [10.403, 10.529, 5.877], [10.943, 3.99, 4.771], [0.319, 8.721, 11.148], [6.955, 9.594, 7.185], [4.6, 0.624, 9.775], [4.722, 6.484, 9.563], [7.306, 3.729, 6.646], [3.009, 2.424, 10.755], [9.537, 1.966, 6.12], [2.491, 9.92, 9.347], [11.211, 0.892, 3.173], [0.942, 6.236, 3.784], [7.265, 7.723, 3.483], [3.791, 8.389, 7.622], [4.228, 6.026, 3.59], [2.861, 4.119, 8.617], [1.854, 7.131, 9.46], [9.554, 8.815, 9.754], [11.051, 3.235, 9.559], [9.25, 4.23, 0.043], [7.575, 5.381, 2.044], [0.038, 6.379, 6.355], [5.771, 10.663, 2.853], [8.822, 0.398, 3.857], [11.052, 0.45, 8.294], [9.208, 7.58, 1.31], [7.708, 9.723, 0.251], [10.274, 8.09, 4.306], [7.978, 0.84, 1.35], [0.948, 0.847, 10.805], [3.191, 11.092, 0.743], [5.829, 6.613, 6.182], [1.026, 1.247, 5.597], [5.211, 9.152, 9.74], [10.666, 6.091, 9.569], [4.937, 2.208, 7.326], [8.106, 3.391, 4.172], [0.825, 3.576, 1.121], [7.253, 0.895, 8.026], [5.567, 3.444, 9.422], [6.766, 2.936, 0.695], [0.073, 8.802, 7.878], [8.137, 3.016, 9.441], [3.177, 8.19, 0.258]], "Ta": [[10.599, 0.839, 5.041], [3.781, 2.618, 9.004], [9.405, 9.205, 0.344], [8.452, 2.403, 0.157], [3.7, 8.034, 9.476], [9.394, 4.634, 9.344], [6.733, 2.658, 8.062], [2.782, 0.235, 10.283], [9.131, 3.8, 5.679], [0.103, 7.826, 9.397]]}}, "structure_relaxed_by_dft": {"cubic_cell_side_angstrom": 11.252, "positions_angstrom": {"Ge": [[9.538, 0.664, 2.243], [0.726, 8.02, 3.935], [1.564, 7.912, 0.903], [3.778, 4.515, 2.823], [10.959, 1.466, 9.659], [4.547, 10.877, 4.369], [0.877, 5.188, 5.246], [9.827, 7.093, 5.738], [7.541, 7.088, 1.882]], "La": [[3.64, 7.248, 5.52], [9.073, 10.385, 7.973], [6.684, 7.353, 8.051], [1.885, 1.647, 1.892], [6.516, 1.709, 3.103], [5.935, 5.074, 11.214], [1.722, 4.641, 10.635], [5.318, 9.67, 0.793], [5.12, 10.826, 7.634], [3.16, 2.388, 5.435], [10.48, 4.739, 2.088], [7.318, 9.613, 4.763], [6.539, 5.388, 4.348], [1.536, 10.461, 6.984]], "O": [[1.309, 8.73, 2.439], [9.566, 4.427, 7.451], [8.79, 7.987, 6.756], [8.9, 5.718, 5.096], [2.432, 4.798, 5.823], [7.815, 5.71, 9.382], [4.854, 9.167, 4.807], [3.498, 11.198, 5.896], [10.165, 10.465, 1.444], [6.005, 0.423, 5.165], [6.241, 7.405, 0.766], [9.664, 2.401, 1.692], [5.108, 3.545, 3.609], [2.568, 1.212, 8.315], [3.866, 4.675, 1.075], [9.392, 0.94, 10.365], [2.436, 3.503, 3.353], [0.922, 6.3, 0.932], [3.671, 0.959, 3.514], [1.702, 8.711, 5.176], [10.352, 10.461, 5.86], [10.931, 3.954, 4.752], [0.327, 8.713, 11.081], [6.943, 9.566, 7.157], [4.599, 0.63, 9.763], [4.713, 6.454, 9.504], [7.262, 3.718, 6.569], [3.0, 2.429, 10.745], [9.506, 1.948, 6.108], [2.467, 9.876, 9.336], [11.169, 0.9, 3.153], [0.973, 6.228, 3.766], [7.251, 7.71, 3.478], [3.728, 8.402, 7.583], [4.232, 6.041, 3.573], [2.832, 4.115, 8.589], [1.851, 7.093, 9.441], [9.51, 8.735, 9.697], [10.996, 3.218, 9.52], [9.197, 4.191, 0.044], [7.553, 5.352, 2.042], [0.071, 6.35, 6.346], [5.739, 10.633, 2.836], [8.781, 0.369, 3.853], [11.022, 0.435, 8.259], [9.201, 7.52, 1.308], [7.695, 9.657, 0.264], [10.238, 8.066, 4.277], [7.925, 0.808, 1.34], [0.938, 0.852, 10.78], [3.179, 11.038, 0.757], [5.79, 6.564, 6.185], [1.037, 1.231, 5.576], [5.21, 9.119, 9.68], [10.645, 6.033, 9.53], [4.904, 2.202, 7.297], [8.101, 3.378, 4.129], [0.782, 3.561, 1.135], [7.235, 0.886, 7.99], [5.544, 3.443, 9.374], [6.691, 2.899, 0.682], [0.075, 8.749, 7.811], [8.098, 2.991, 9.395], [3.185, 8.164, 0.249]], "Ta": [[10.56, 0.819, 5.022], [3.765, 2.625, 8.994], [9.401, 9.148, 0.341], [8.386, 2.366, 0.148], [3.675, 8.005, 9.439], [9.345, 4.614, 9.322], [6.704, 2.649, 7.999], [2.766, 0.238, 10.257], [9.12, 3.781, 5.652], [0.089, 7.788, 9.341]]}}, "run_times": ["melt and quench on the learned potential PET-MAD-S 1.6 (with VASP's single points, to correct its pressure), 6 runs (97 to 103 atoms): 7,733 to 12,405 s each on 4 vCPUs (AMD EPYC).", "r²SCAN+rVV10 relaxation in VASP, 6 runs (97 to 103 atoms): 674 to 10,250 s each on 16 vCPUs (AMD EPYC, Intel Xeon).", "r²SCAN response to a field in VASP, 4 runs (97 to 103 atoms): 2,422 to 4,759 s each on 16 vCPUs (AMD EPYC, Intel Xeon).", "r²SCAN+rVV10 force constants in VASP, 4 runs (97 to 103 atoms): 1,646 to 2,593 s each on 16 vCPUs (AMD EPYC, Intel Xeon).", "r²SCAN+rVV10 elastic constants in VASP, 6 runs (97 to 103 atoms): 2,486 to 6,959 s each on 16 vCPUs (AMD EPYC, Intel Xeon).", "HSE06 levels in VASP, 4 runs (97 to 103 atoms): 419 to 588 s each on 16 vCPUs (AMD EPYC, Intel Xeon).", "r²SCAN optical spectrum in VASP, 4 runs (97 to 103 atoms): 819 to 1,681 s each on 16 vCPUs (AMD EPYC, Intel Xeon)."]}